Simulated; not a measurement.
{"formula": "CaGaAlSe4", "space_group": "P4/nbm", "property": "infrared spectrum", "method": {"name": "r²SCAN+rVV10, from the harmonic vibrations at Γ and the Born charges, with the response to a field in r²SCAN", "program": "dft", "known_error": "In our tests of r²SCAN on 200 measured infrared and Raman lines of 41 crystals, half of the frequencies were within 1.6% and nine in ten within 7%, soft ones worst, but no intensity was compared with a measurement."}, "notes": ["By symmetry, the optical modes are 2A1g + B1g + 4B2g + 6Eg, seen in Raman spectra alone; 4A2u + 5Eu, seen in infrared spectra alone; and A1u + 2A2g + 2B1u + B2u, seen in neither.", "Only a few kinds of bond are examined in naming a mode's motion, so it may also stretch others.", "The lines are at their harmonic, transverse frequencies. Stability away from Γ wasn't calculated. Intensities are areas, averaged over directions and for a mole of the formula as it's written. A relative one has the largest as 100, and is null where symmetry forbids the line. Brackets give the direction of the field that is absorbed. Only the main shares of the kinetic energy are given.", "The remaining notes are on the crystal's structure and ground state.", "The gap in r²SCAN+rVV10 is typically 20 to 30% too narrow, by our tests."], "caution": "Some of these results are doubtful; see the notes after them.", "structure": {"origin_choice": 2, "cell": {"a": 7.474, "c": 6.202}, "sites": [["Ca", "2a", 0.25, 0.25, 0], ["Ga", "2c", 0.75, 0.25, 0], ["Al", "2d", 0.75, 0.25, 0.5], ["Se", "8m", 0.0757, 0.9243, 0.249]], "relaxed_in": "r²SCAN+rVV10", "starting_structure": "a calculated one, made by putting other elements into a structure from the Materials Project or the Crystallography Open Database and relaxing it with the learned potential PET-OMat"}, "values": {"infrared_active_lines": 9, "strongest_line_cm-1": 326, "its_intensity_km_per_mol": 605, "total_intensity_km_per_mol": 2199, "highest_polar_longitudinal_frequency_cm-1": 421, "lines": [{"frequency_cm-1": 65, "symmetry": "B2u", "relative_intensity": null, "raman_active": false, "kinetic_energy": "Se 100%"}, {"frequency_cm-1": 72, "symmetry": "A2g", "relative_intensity": null, "raman_active": false, "kinetic_energy": "Ca 57%, Se 43%"}, {"frequency_cm-1": 81, "symmetry": "Eg", "relative_intensity": null, "raman_active": true, "kinetic_energy": "Se 53%, Ga 32%"}, {"frequency_cm-1": 82, "symmetry": "B2g", "relative_intensity": null, "raman_active": true, "kinetic_energy": "Se 68%, Ga 26%"}, {"frequency_cm-1": 93, "symmetry": "Eu (⊥ c)", "relative_intensity": 5, "raman_active": false, "kinetic_energy": "Se 67%, Ga 22%"}, {"frequency_cm-1": 100, "symmetry": "B1g", "relative_intensity": null, "raman_active": true, "kinetic_energy": "Se 100%"}, {"frequency_cm-1": 105, "symmetry": "Eg", "relative_intensity": null, "raman_active": true, "kinetic_energy": "Se 79%"}, {"frequency_cm-1": 106, "symmetry": "A2g", "relative_intensity": null, "raman_active": false, "kinetic_energy": "Se 57%, Ca 43%"}, {"frequency_cm-1": 107, "symmetry": "A2u (∥ c)", "relative_intensity": 10, "raman_active": false, "kinetic_energy": "Ca 78%"}, {"frequency_cm-1": 113, "symmetry": "Eg", "relative_intensity": null, "raman_active": true, "kinetic_energy": "Se 72%"}, {"frequency_cm-1": 114, "symmetry": "Eu (⊥ c)", "relative_intensity": 9, "raman_active": false, "kinetic_energy": "Se 57%, Ca 32%"}, {"frequency_cm-1": 124, "symmetry": "A1u", "relative_intensity": null, "raman_active": false, "kinetic_energy": "Se 100%"}, {"frequency_cm-1": 143, "symmetry": "Eg", "relative_intensity": null, "raman_active": true, "kinetic_energy": "Ca 70%, Se 28%"}, {"frequency_cm-1": 145, "symmetry": "Eu (⊥ c)", "relative_intensity": 81, "raman_active": false, "kinetic_energy": "Ca 57%, Se 42%"}, {"frequency_cm-1": 168, "symmetry": "B2g", "relative_intensity": null, "raman_active": true, "kinetic_energy": "Se 79%"}, {"frequency_cm-1": 170, "symmetry": "A2u (∥ c)", "relative_intensity": 2, "raman_active": false, "kinetic_energy": "Se 81%"}, {"frequency_cm-1": 175, "symmetry": "B1u", "relative_intensity": null, "raman_active": false, "kinetic_energy": "Se 100%"}, {"frequency_cm-1": 192, "symmetry": "A1g", "relative_intensity": null, "raman_active": true, "kinetic_energy": "Se 100%"}, {"frequency_cm-1": 214, "symmetry": "A1g", "relative_intensity": null, "raman_active": true, "kinetic_energy": "Se 100%"}, {"frequency_cm-1": 215, "symmetry": "B1u", "relative_intensity": null, "raman_active": false, "kinetic_energy": "Se 100%"}, {"frequency_cm-1": 232, "symmetry": "Eu (⊥ c)", "relative_intensity": 5, "raman_active": false, "kinetic_energy": "Ga 50%, Se 42%", "motion": "stretches Ga–Se"}, {"frequency_cm-1": 241, "symmetry": "Eg", "relative_intensity": null, "raman_active": true, "kinetic_energy": "Se 45%, Ga 43%", "motion": "stretches Ga–Se"}, {"frequency_cm-1": 254, "symmetry": "A2u (∥ c)", "relative_intensity": 91, "raman_active": false, "kinetic_energy": "Ga 59%, Se 30%", "motion": "stretches Ga–Se"}, {"frequency_cm-1": 256, "symmetry": "B2g", "relative_intensity": null, "raman_active": true, "kinetic_energy": "Ga 54%, Se 37%", "motion": "stretches Ga–Se"}, {"frequency_cm-1": 326, "symmetry": "Eu (⊥ c)", "relative_intensity": 100, "raman_active": false, "kinetic_energy": "Al 73%, Se 22%", "motion": "stretches Al–Se"}, {"frequency_cm-1": 355, "symmetry": "Eg", "relative_intensity": null, "raman_active": true, "kinetic_energy": "Al 67%, Se 23%", "motion": "stretches Al–Se"}, {"frequency_cm-1": 380, "symmetry": "B2g", "relative_intensity": null, "raman_active": true, "kinetic_energy": "Al 77%, Se 16%", "motion": "stretches Al–Se"}, {"frequency_cm-1": 395, "symmetry": "A2u (∥ c)", "relative_intensity": 61, "raman_active": false, "kinetic_energy": "Al 80%", "motion": "stretches Al–Se"}]}, "ground_state": {"method": "r²SCAN+rVV10", "program": "dft", "energy_above_hull_meV_per_atom": 13, "magnetic_order": "none"}, "notes_on_the_results": {"notes": ["The second strongest line, at 254 cm⁻¹, is 91% as strong as the strongest, so a small error could make them change places.", "The Born charges, as means over directions and each element's atoms, are 2.56 for Ca, 2.36 for Ga, 2.75 for Al and −1.91 for Se. A line's dipole needn't follow from the mean Born charges, since their principal values run from 1.76 to 2.95 for Ca, from 2.10 to 4.04 for Al and from −2.27 to −1.56 for Se."]}, "run_times": {"this_property": ["r²SCAN+rVV10 finite-difference Γ-point phonons with their ground state (14 atoms, 48 k-points): 76 s on 16 vCPUs (Intel Xeon).", "r²SCAN DFPT permittivity and Born charges with their ground state (14 atoms, 48 k-points, further k-points of its own for the field's response): 34 s on 16 vCPUs (AMD EPYC).", "Together these used 29 vCPU-minutes."]}}